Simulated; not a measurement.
{"material": "amorphous Sb₁₉As₁₁Te₇₀", "family": "infrared chalcogenide glasses", "design": {"base": "Te", "second": "As", "second_percent": 11, "third": "Sb", "third_percent": 19, "fourth": null, "fourth_percent": 0}, "nominal_atomic_percent": {"As": 11.0, "Sb": 19.0, "Te": 70.0}, "method": "One cell of this glass, which learned potentials quenched from the melt and DFT then relaxed. One cell's values scatter about the glass's. The melts were cooled under a load, which was chosen to bring six trial glasses near their measured densities. So fast a quench leaves more disorder than a real glass has, and the composition may really crystallise or unmix. The cells were relaxed in r²SCAN+rVV10 at one k-point, without spin, first by VASP and then more tightly by our DFT code, which moved this cell's atoms by up to 1.68 Å. The density, the neighbours, the spectrum and HSE06's levels are our DFT code's, of the cells as it left them. The moduli, the formation energy and any dielectric constant are VASP's, of the cells as VASP had left them. A cell counts as relaxed if no force is over 0.15 eV/Å. A learned potential proposes how the ions follow a strain or a field, and directions in which it slides are pinned. That can leave one cell's modulus a fifth too high. The moduli are Voigt's averages, an upper bound. Neighbours are counted within 0.4 Å of the sum of their covalent radii but not across four-membered rings, and their means are over the atoms. The mean bond length averages each kind of bond's median. The formation energy is from the elements' crystals and molecules, whose runs had their own cutoff and k-meshes, with no correction. The electrons' responses are plain r²SCAN's. The spectrum is our DFT code's, of independent electrons on a 2×2×2 mesh, with the empty bands raised by HSE06's shift. Tauc's line is fitted where α is 100,000 to 400,000 per cm. The index is at 1550 nm, from that spectrum alone. The index leaves out the defects' absorption, below the Tauc gap or under 0.25 eV in r²SCAN. From that cut up to the foot of the range of Tauc's fit, or to 0.2 eV above the cut if that is higher, ε₂ is capped by a curve of Tauc's form, (1 − cut/E)², which is scaled to meet the spectrum there, so that ε₂ falls to zero with no step. That shape is a choice. The cut, and the share of ε₂ that the cap keeps, are the whole glass's. A nearly gapless cell's index can be a fifth from the others'. In plain r²SCAN this cell's gap is 0.58 eV at Γ, but 0.50 eV on the spectrum's mesh, so a gap at Γ overstates its band gap.", "check_against_measurements": {"summary": "Against measurements on chalcogenide films and glasses, this method's mean error, and its root-mean-square error in a change, were: density 3% low and 4% (32 cases, and 1 with no value); Young's modulus 14% low and 20% (32 cases); index 7% high and 11% (18 cases); dielectric constant κ 4% high and 24% (8 cases, and 2 with no value); Tauc gap 22% low and 29% (27 cases). Over amorphous materials of all sorts, they were 1% high and 2% for 50 bond lengths, and 1% high and 13% for 53 coordination numbers. Between like materials the Tauc gap did no better than predicting no change. There were too few cases to judge dielectric constant κ. No formation energy or thermal conductivity was compared. The check didn't have the cap on the spectrum, or our DFT code's relaxation, spectra and levels, so the errors with those are untested.", "properties": {"density": {"bar": "met", "least_change_taken_as_resolved": "10%"}, "Young's modulus": {"bar": "missed, with an error in a change of 20%, against a bar of 13% and 44% for predicting no change", "least_change_taken_as_resolved": "22%"}, "refractive index": {"bar": "missed, with an error in a change of 11%, against a bar of 3.5% and 22% for predicting no change", "least_change_taken_as_resolved": "13%"}, "mean bond length": {"bar": "missed, with an error in a change of 2.7% among films, against a bar of 2% and 22% for predicting no change", "least_change_taken_as_resolved": "4%"}, "mean coordination number": {"bar": "missed, with an error in a change of 13% (15% among films), against a bar of 10% and 69% for predicting no change", "least_change_taken_as_resolved": "17%"}}, "failed": {"Tauc gap, between like materials": "an error in a change of 29%, against a bar of 9% and 24% for predicting no change"}}, "atoms_in_the_cell": {"As": 11, "Sb": 19, "Te": 70}, "density_g_per_cm3": 5.735, "youngs_modulus_gpa": null, "mean_coordination": 2.46, "mean_bond_length_angstrom": 2.812, "formation_energy_ev_per_atom": 0.059, "refractive_index": 4.714, "tauc_gap_ev": 0.821, "bulk_modulus_gpa": null, "shear_modulus_gpa": null, "hse06_gap_between_levels_at_gamma_ev": 0.862, "failures": [], "structure_from_the_learned_potential": {"cubic_cell_side_angstrom": 14.987, "positions_angstrom": {"As": [[13.711, 11.252, 8.151], [13.937, 14.843, 8.986], [3.621, 14.749, 11.696], [13.362, 7.267, 5.368], [1.484, 12.069, 4.921], [11.61, 0.647, 9.32], [2.003, 12.082, 7.387], [13.265, 12.719, 10.136], [13.988, 3.282, 4.986], [11.306, 5.905, 5.08], [6.357, 10.861, 10.011]], "Sb": [[8.227, 8.045, 7.142], [6.011, 4.368, 6.273], [5.42, 8.662, 14.106], [8.651, 13.654, 11.895], [10.115, 0.153, 1.137], [5.847, 13.125, 7.076], [10.428, 1.872, 7.186], [4.413, 7.304, 8.458], [0.03, 8.934, 2.392], [7.998, 4.914, 9.94], [2.681, 6.201, 4.645], [14.061, 2.6, 11.615], [8.375, 10.795, 3.9], [8.893, 7.568, 1.206], [5.914, 0.635, 14.809], [2.27, 6.261, 13.103], [11.643, 6.965, 13.12], [11.502, 10.828, 0.301], [5.273, 4.655, 0.039]], "Te": [[1.559, 6.291, 7.235], [11.834, 7.782, 0.953], [11.198, 12.805, 2.851], [14.743, 14.193, 13.192], [2.523, 14.528, 1.709], [3.041, 14.616, 7.302], [13.878, 13.49, 2.642], [7.381, 0.523, 4.697], [13.907, 13.971, 6.483], [8.629, 10.344, 0.747], [11.093, 4.071, 14.101], [10.958, 8.249, 8.258], [14.228, 8.939, 9.342], [13.772, 1.037, 0.992], [14.081, 5.146, 10.405], [2.913, 3.239, 4.898], [2.016, 0.891, 13.479], [7.605, 4.601, 3.154], [12.946, 9.657, 4.147], [7.691, 14.084, 2.197], [6.977, 7.88, 9.767], [12.171, 9.946, 12.43], [14.551, 6.804, 14.178], [8.308, 4.657, 13.404], [5.617, 10.2, 3.63], [4.295, 10.774, 7.425], [5.471, 7.198, 5.615], [11.224, 2.245, 11.745], [4.344, 10.505, 11.843], [2.688, 8.636, 10.665], [5.522, 11.434, 1.055], [9.27, 14.279, 6.495], [14.81, 6.014, 3.546], [12.573, 4.529, 6.975], [5.161, 6.248, 12.475], [6.123, 13.561, 9.876], [14.907, 9.477, 13.248], [3.497, 13.571, 4.146], [4.984, 1.934, 12.348], [8.624, 5.028, 7.144], [10.755, 5.803, 10.118], [2.366, 0.922, 9.684], [6.227, 13.127, 13.485], [0.88, 2.896, 6.835], [2.837, 11.866, 0.569], [11.349, 10.906, 7.071], [14.106, 3.545, 14.302], [8.307, 1.919, 9.544], [8.59, 10.84, 11.489], [2.72, 8.688, 14.946], [10.396, 13.326, 9.326], [10.867, 13.431, 13.899], [12.453, 0.998, 5.16], [2.271, 9.624, 4.079], [11.678, 4.468, 2.879], [0.877, 9.024, 6.989], [4.781, 4.488, 8.851], [8.72, 7.463, 13.168], [1.767, 4.441, 10.854], [6.305, 1.59, 7.665], [9.693, 2.627, 3.71], [5.47, 2.948, 2.634], [7.99, 11.044, 6.93], [14.561, 11.431, 0.69], [9.255, 8.138, 4.187], [0.754, 12.383, 11.301], [5.706, 6.953, 1.671], [2.49, 4.493, 0.349], [0.72, 2.127, 2.764], [8.44, 1.51, 14.009]]}}, "structure_relaxed_by_dft": {"cubic_cell_side_angstrom": 15.175, "positions_angstrom": {"As": [[14.148, 10.604, 8.188], [14.244, 14.276, 9.078], [3.451, 0.057, 11.829], [13.601, 7.047, 5.751], [1.804, 13.216, 4.965], [11.967, 0.211, 9.448], [2.063, 12.735, 7.416], [13.567, 12.11, 10.136], [14.542, 3.561, 4.754], [11.501, 5.82, 5.243], [6.199, 10.991, 9.985]], "Sb": [[8.387, 8.057, 7.461], [6.122, 4.411, 6.452], [5.314, 9.167, 13.817], [8.361, 13.782, 11.58], [10.482, 0.027, 1.402], [6.072, 13.122, 6.917], [11.064, 1.655, 7.265], [4.358, 7.214, 8.715], [0.22, 9.314, 2.068], [8.088, 4.687, 10.284], [2.676, 6.717, 4.827], [14.311, 2.052, 11.929], [8.502, 10.943, 3.694], [8.882, 7.454, 0.821], [6.052, 0.732, 14.926], [1.971, 6.556, 13.456], [11.652, 6.34, 12.807], [11.412, 11.135, 0.361], [5.263, 4.866, 0.001]], "Te": [[1.594, 6.07, 7.328], [11.669, 8.282, 2.36], [11.499, 13.119, 3.149], [14.6, 14.318, 13.15], [2.966, 14.926, 1.71], [3.054, 15.171, 7.624], [14.212, 13.541, 2.701], [7.682, 0.558, 4.823], [13.658, 13.564, 6.625], [8.662, 10.259, 0.546], [11.207, 3.848, 14.197], [10.916, 8.355, 8.803], [14.265, 8.347, 9.523], [14.13, 1.247, 1.096], [14.336, 4.775, 10.732], [3.499, 3.508, 4.649], [1.73, 0.545, 13.781], [7.887, 4.731, 3.363], [13.419, 9.642, 4.086], [7.96, 14.302, 2.312], [6.886, 8.049, 9.901], [11.826, 10.125, 12.864], [13.93, 7.413, 0.197], [8.304, 4.145, 13.565], [5.762, 10.52, 3.596], [4.177, 11.14, 7.482], [5.397, 7.439, 6.092], [11.48, 1.71, 11.654], [4.213, 10.788, 11.717], [1.631, 9.322, 10.304], [5.66, 11.846, 0.95], [9.492, 14.486, 6.721], [15.052, 6.002, 3.752], [12.988, 4.808, 7.15], [4.661, 6.624, 12.513], [6.059, 13.765, 9.773], [14.461, 9.444, 13.431], [4.054, 14.318, 4.222], [4.853, 2.123, 12.656], [8.755, 5.149, 7.442], [10.912, 5.423, 10.242], [2.149, 1.345, 9.883], [5.869, 13.513, 13.502], [1.361, 3.341, 6.606], [2.957, 12.231, 0.731], [11.73, 10.544, 7.176], [14.167, 3.456, 14.411], [8.528, 1.944, 9.581], [8.405, 10.981, 11.492], [2.843, 9.147, 15.114], [10.475, 13.253, 9.491], [10.723, 13.557, 14.231], [13.3, 0.922, 5.595], [2.262, 10.805, 3.85], [11.939, 4.438, 3.016], [1.363, 9.149, 5.988], [4.88, 4.438, 8.968], [8.955, 7.228, 13.14], [1.85, 4.511, 11.324], [6.539, 1.664, 7.641], [9.852, 2.724, 3.845], [5.744, 3.195, 2.499], [8.149, 11.26, 6.77], [14.679, 11.687, 0.563], [9.439, 8.278, 4.23], [0.648, 11.785, 11.502], [6.063, 7.251, 1.353], [2.559, 5.147, 0.707], [0.854, 2.301, 2.853], [8.667, 1.341, 14.084]]}}, "structure_as_vasp_had_left_it": {"cubic_cell_side_angstrom": 15.103, "positions_angstrom": {"As": [[13.863, 11.146, 8.491], [14.047, 14.8, 9.145], [3.419, 0.13, 11.897], [13.417, 7.253, 5.284], [1.612, 12.553, 5.167], [11.74, 0.564, 9.449], [2.182, 12.379, 7.629], [13.349, 12.74, 10.395], [14.264, 3.424, 4.994], [11.374, 5.833, 5.05], [6.352, 10.697, 9.866]], "Sb": [[8.264, 8.098, 7.141], [6.02, 4.434, 6.436], [5.464, 8.95, 14.028], [8.42, 13.571, 11.598], [10.365, 14.95, 1.445], [6.151, 13.224, 7.099], [10.705, 1.891, 7.267], [4.09, 7.507, 8.205], [0.12, 9.243, 2.419], [8.319, 4.844, 10.147], [2.709, 6.252, 4.462], [14.18, 2.412, 11.897], [8.562, 10.761, 3.643], [8.923, 7.296, 1.12], [6.047, 0.632, 14.892], [2.22, 6.554, 13.3], [11.566, 6.76, 13.119], [11.549, 10.759, 0.357], [5.315, 4.814, 15.062]], "Te": [[1.419, 6.41, 7.035], [11.971, 7.59, 0.849], [11.44, 12.895, 3.235], [14.738, 14.288, 13.535], [2.693, 14.69, 1.883], [3.187, 14.832, 7.699], [14.101, 13.643, 2.783], [7.416, 0.624, 4.754], [13.812, 13.863, 6.679], [8.734, 10.085, 0.568], [11.1, 3.995, 14.218], [11.092, 8.184, 8.134], [14.097, 8.702, 9.412], [13.879, 1.154, 1.01], [14.389, 4.822, 10.391], [3.066, 3.327, 4.782], [1.86, 0.88, 13.878], [7.77, 4.588, 3.301], [12.934, 9.597, 3.965], [7.804, 14.109, 2.401], [6.699, 8.002, 9.628], [12.017, 10.054, 12.683], [14.634, 7.137, 14.568], [8.291, 4.212, 13.388], [5.785, 10.443, 3.529], [4.409, 10.983, 7.362], [5.38, 7.265, 5.533], [11.337, 2.069, 11.857], [4.227, 10.549, 11.588], [2.407, 8.668, 10.702], [5.695, 11.725, 0.898], [9.269, 14.513, 6.642], [14.885, 5.954, 3.496], [12.832, 4.647, 6.991], [5.104, 6.509, 12.514], [6.037, 13.711, 9.939], [14.821, 9.647, 13.263], [3.743, 13.785, 4.308], [5.009, 2.115, 12.602], [8.672, 5.148, 7.241], [11.043, 5.559, 10.209], [2.306, 1.414, 9.853], [5.993, 13.34, 13.348], [1.1, 3.143, 6.801], [2.992, 12.087, 0.661], [11.535, 10.866, 7.239], [14.091, 3.607, 14.484], [8.469, 2.014, 9.59], [8.524, 10.75, 11.423], [2.763, 8.957, 14.895], [10.502, 13.355, 9.268], [10.749, 13.312, 14.247], [12.84, 0.996, 5.347], [2.223, 10.033, 4.369], [11.845, 4.334, 2.93], [0.737, 9.206, 6.869], [4.653, 4.785, 8.869], [8.763, 7.146, 13.155], [1.915, 4.33, 11.18], [6.377, 1.754, 7.783], [9.75, 2.603, 3.788], [5.586, 3.12, 2.49], [8.16, 11.16, 6.808], [14.738, 11.633, 0.825], [9.232, 8.006, 4.089], [0.697, 12.504, 11.578], [5.918, 7.231, 1.403], [2.581, 4.931, 0.556], [0.828, 2.195, 2.739], [8.655, 1.282, 14.151]]}}, "notes_on_the_results": {"why_null": "Values of youngs_modulus_gpa, bulk_modulus_gpa and shear_modulus_gpa that aren't known to be sound are left out."}, "run_times": ["melt and quench on a learned NEP in LAMMPS, and an anneal on PET-MAD-S 1.6, 6 runs (100 atoms): 1,207 to 1,820 s each on 4 vCPUs (AMD EPYC).", "r²SCAN+rVV10 relaxation in our DFT code, 6 runs (100 atoms): 93 to 321 s each on 8 vCPUs (AMD EPYC, Intel Xeon).", "r²SCAN optical spectrum and HSE06 levels in our DFT code, 6 runs (100 atoms): 135 to 218 s each on 16 vCPUs (AMD EPYC)."]}